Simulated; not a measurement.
{"formula": "BaGa12O19", "space_group": "P6_3mc", "property": "lattice thermal conductivity", "of": {"temperature_K": 600}, "method": {"name": "the phonons' Boltzmann equation with three-phonon, four-phonon and isotope scattering, and wave-like tunnelling between branches, on forces from r²SCAN", "program": "The DFT code, phono3py 4.13 and FourPhonon 1.3, with our own scripts for the force constants", "known_error": "In our test of r²SCAN near 300 K on 7 crystals with such strongly damped phonons, it was typically a factor of 1.4 from the measured value, and mostly too low."}, "notes": ["The crystal is taken as perfectly ordered, and any mixing of its elements on one kind of site, as in a solid solution, would usually lower the conductivity, and greatly if their masses differ widely.", "The conductivity is a mean over directions, for the perfect lattice as it is at 0 K, whether or not that survives to this temperature.", "The force constants were fitted to the forces in 24 randomly displaced supercells, with Born charges found by perturbation theory with r²SCAN.", "The strongest bonds set the cubic forces' share, which says little of a loosely held atom.", "The carriers' medians are weighted by the heat that each mode carries, and that of the free path needn't be the product of the other two. These medians follow whichever modes still carry the heat, so more scattering can raise them.", "Branches are counted from the lowest at each wavevector.", "The phonons' mesh has 75 wavevectors, and a listed mode's share of the heat is that of all its equivalent wavevectors together. The modes nearest Γ also stand for the longer waves that the mesh misses, so their shares, and those of the lowest frequencies, depend on the mesh.", "Tunnelling between branches is in the conductivity, and is left out of the shares of the heat and of the medians.", "An element's sites are numbered in the order in which the structure lists them.", "Wavevectors q are in the reciprocal axes of the conventional cell.", "The remaining notes are on the crystal's structure and ground state.", "The gap in r²SCAN is typically 20 to 30% too narrow, by our tests."], "caution": "Some of these results are doubtful; see the notes after them.", "structure": {"cell": {"a": 5.808, "c": 23.004}, "sites": [["Ba", "2b", "1/3", "2/3", -0.0004], ["Ga", "2a", 0, 0, 0.0109], ["Ga", "2a", 0, 0, 0.2511], ["Ga", "2b", "1/3", "2/3", 0.2782], ["Ga", "2b", "1/3", "2/3", 0.4402], ["Ga", "2b", "1/3", "2/3", 0.5616], ["Ga", "2b", "1/3", "2/3", 0.7237], ["Ga", "6c", 0.1675, 0.8325, 0.8594], ["Ga", "6c", 0.169, 0.831, 0.143], ["O", "2a", 0, 0, 0.1011], ["O", "2a", 0, 0, 0.3977], ["O", "2b", "1/3", "2/3", 0.196], ["O", "2b", "1/3", "2/3", 0.8056], ["O", "6c", 0.1549, 0.8451, 0.6984], ["O", "6c", 0.1557, 0.8443, 0.3021], ["O", "6c", 0.182, 0.818, 0.502], ["O", "6c", 0.4972, 0.5028, 0.1029], ["O", "6c", 0.4977, 0.5023, 0.8991]], "relaxed_in": "r²SCAN", "starting_structure": "a calculated one from the Materials Project"}, "values": {"conductivity_W_per_m_K": 2.1, "conductivity_by_axis_W_per_m_K": {"a": 2.2, "b": 2.2, "c": 1.9}, "isotopically_pure_conductivity_W_per_m_K": 2.1, "conductivity_in_100_nm_grains_W_per_m_K": 1.9, "conductivity_by_axis_within_one_100_nm_grain_W_per_m_K": {"a": 2.1, "b": 2.1, "c": 1.6}, "frequency_below_which_heat_is_carried_in_100_nm_grains_cm-1": {"50%": 93, "90%": 262}, "percent_of_heat_by_the_lowest_three_branches_in_100_nm_grains": 29, "lattice_thermal_diffusivity_mm2_per_s": 0.58, "isochoric_heat_capacity_MJ_per_m3_K": 3.63, "heat_carriers": {"median_free_path_nm": 7.1, "median_speed_km_per_s": 3.1, "median_lifetime_ps": 2.3, "percent_of_heat_capacity_that_carries_half_the_heat": 0.77}, "frequency_below_which_heat_is_carried_cm-1": {"50%": 83, "90%": 238}, "percent_of_heat_by_frequency_cm-1": {"0 to 50": 30, "50 to 100": 34, "100 to 150": 12, "150 to 200": 9, "200 to 250": 6, "250 to 300": 2, "300 to 350": 1, "350 to 400": 1, "over 400": 5}, "percent_of_heat_by_branch": {"1": 12, "2": 18, "3": 5, "4": 9, "5": 6, "6": 2, "7 to 192": 48}, "modes_that_carry_the_most_heat": [{"branch": 2, "at": "q = (1/5, 0, 1/3)", "equivalent_wavevectors": 12, "frequency_cm-1": 52, "speed_km_per_s": 3.5, "lifetime_ps": 3.3, "percent_of_heat": 6.7}, {"branch": 1, "at": "q = (0, 0, 1/3)", "equivalent_wavevectors": 2, "frequency_cm-1": 16, "speed_km_per_s": 3.4, "lifetime_ps": 66, "percent_of_heat": 6.0}, {"branch": 2, "at": "q = (0, 0, 1/3)", "equivalent_wavevectors": 2, "frequency_cm-1": 16, "speed_km_per_s": 3.4, "lifetime_ps": 66, "percent_of_heat": 6.0}, {"branch": 9, "at": "q = (1/5, 0, 1/3)", "equivalent_wavevectors": 12, "frequency_cm-1": 95, "speed_km_per_s": 4.5, "lifetime_ps": 1.6, "percent_of_heat": 5.6}, {"branch": 2, "at": "q = (1/5, 0, 0)", "equivalent_wavevectors": 6, "frequency_cm-1": 50, "speed_km_per_s": 3.5, "lifetime_ps": 4.2, "percent_of_heat": 4.9}, {"branch": 4, "at": "q = (1/5, 0, 1/3)", "equivalent_wavevectors": 12, "frequency_cm-1": 59, "speed_km_per_s": 3.4, "lifetime_ps": 4.8, "percent_of_heat": 4.9}, {"branch": 1, "at": "q = (1/5, 0, 0)", "equivalent_wavevectors": 6, "frequency_cm-1": 44, "speed_km_per_s": 3.1, "lifetime_ps": 3.4, "percent_of_heat": 3.2}, {"branch": 3, "at": "q = (0, 0, 1/3)", "equivalent_wavevectors": 2, "frequency_cm-1": 31, "speed_km_per_s": 6.3, "lifetime_ps": 9.8, "percent_of_heat": 3.1}], "heat_capacity_weighted_anharmonic_linewidth_percent_of_frequency": 4.8, "cubic_forces_at_classical_thermal_displacements_percent_of_harmonic": 21, "four_phonon_percent_of_heat_carrying_phonons_scattering": 15, "tunnelling_percent_of_conductivity": 42}, "ground_state": {"method": "r²SCAN", "program": "dft", "energy_above_hull_meV_per_atom": 0, "magnetic_order": "none"}, "notes_on_the_results": {"notes": ["The conductivity would be 12% higher without four-phonon scattering, and unchanged in the relaxation-time approximation.", "The grains' walls are taken to scatter every phonon. The conductivity in grains includes 0.90 W/(m K) of tunnelling, which was calculated again with the walls' scattering added to the modes' widths. The values by axis within one grain include tunnelling.", "Tunnelling isn't calculated again for the mean values without four-phonon scattering and with one isotope of each element, but is held at 0.89 W/(m K).", "By the fitted force constants, the lowest optical mode at Γ is 44 cm⁻¹, moving the atoms mostly perpendicular to c, with 74% of its kinetic energy on Ga (23% on Ga8 and 17% on Ga7) and 25% on O; and the lowest mode of the waves that double the cell, at A, is 24 cm⁻¹, moving the atoms mostly perpendicular to c, with 66% of its kinetic energy on Ga (17% on Ga8 and 17% on Ga7), 24% on O and 10% on Ba. Under 40 cm⁻¹ the fit can be off by tens of cm⁻¹, and can hide a weak instability. A mode can be low because its atoms are heavy, so these shares needn't show which atom is held most loosely.", "At 600 K its phonons are strongly damped. Heat then also shifts their frequencies, which is left out, and can change the value by a third or more.", "A separate calculation of its harmonic spectrum, by frozen waves, found no imaginary mode at its own wavevectors."]}, "run_times": {"this_property": ["Drawing of randomly displaced supercells: 4 s on 4 vCPUs (AMD EPYC).", "r²SCAN single point, 26 runs: from 34 s (192 atoms, 4 k-points) to 1.9 min (320 atoms, 4 k-points) on 16 vCPUs (AMD EPYC), summing to 31 min.", "r²SCAN DFPT permittivity and Born charges with their ground state (64 atoms, 16 k-points, further k-points of its own for the field's response): 72 s on 16 vCPUs (AMD EPYC).", "phono3py and FourPhonon, phonon Boltzmann transport with three-phonon scattering and randomly sampled four-phonon processes, after a fit of force constants to given forces (64 atoms, 75 three-phonon q-points): 19 min on 16 vCPUs (AMD EPYC).", "Together these used 14 vCPU-hours."]}}